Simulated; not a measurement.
{"series": "Ti(N(CH3)2)Cl2* → TiCl2* + N(CH3)2*, on the clean faces of conductors", "what_changes": "the face", "about": "These values are gathered from the members' own records, and the series may have further members that aren't given here. A pair of members is compared in the methods that have both. The methods disagree on it if two put it in opposite orders, each by more than any stated margin, and it's otherwise too close to tell if one is within that margin. Signs are counted likewise. A percentage is null where the mean size is within the margin. Agreement between methods doesn't show that they're right.", "quantities": [{"quantity": "the reaction's energy, in eV", "methods_and_checks": ["Plane-wave PAW DFT. rev-vdW-DF2 made the structures and vibrations, from starts that learned potentials proposed, and r²SCAN+rVV10, optB88-vdW and RPBE are single points on those structures. optB88-vdW is close kin to rev-vdW-DF2, so their agreement shows little, and RPBE has no dispersion, so it binds large fragments too weakly. A star marks what is adsorbed. Each fragment is alone in its cell on a clean face, where a film that grows is crowded and rough. Energies are electronic, with no zero-point energy unless they say so. Against 9 binding energies of H, O and small molecules on Ru, Rh and Ir, derived from measurements, the mean absolute error was 0.33 eV (29% of the mean size) in rev-vdW-DF2, 0.49 (43%) in r²SCAN+rVV10, 0.33 (29%) in optB88-vdW and 0.29 (25%) in RPBE. In rev-vdW-DF2, all of them were too strong. RPBE's error is mostly that of NH₃ and two alkanes, which it binds too weakly or not at all. In rev-vdW-DF2, 7 differences between them of over 0.2 eV (0.61 on average) were 25% off, and 100% had the right sign. So rev-vdW-DF2 missed our pass mark (0.2 eV and 25%, with differences under 50% off and 85% right in sign). Trends between faces are barely tested. No measured case had a halogen, a precursor or a large ligand, or was on Mo or a compound. In all 26 whole reactions that were checked against tabulated enthalpies (of metal halides, carbonyls and RuO₄), all four methods put the way from the gaseous precursor to the film too far uphill, by a mean 1.6 to 1.9 eV a molecule (47% to 57% of the mean size). Their spread doesn't show this error, and how it's shared among the steps is unknown."], "members": [{"member": "Al₃Ti(110)", "rev-vdW-DF2": 0.17, "r²SCAN+rVV10": 0.06, "optB88-vdW": 0.19, "RPBE": 0.08}, {"member": "C49-TiSi₂(021)", "rev-vdW-DF2": -0.5, "r²SCAN+rVV10": -0.47, "RPBE": -0.12}, {"member": "C54-TiSi₂(111)", "rev-vdW-DF2": 0.09, "r²SCAN+rVV10": 0.11, "optB88-vdW": 0.2, "RPBE": 0.27}, {"member": "C54-TiSi₂(131)", "rev-vdW-DF2": 0.22, "r²SCAN+rVV10": 0.33, "optB88-vdW": 0.21, "RPBE": 0.06}, {"member": "TiN(100)", "rev-vdW-DF2": 0.99, "r²SCAN+rVV10": 0.91, "optB88-vdW": 0.94, "RPBE": 0.69}, {"member": "Ti₅Si₃(0001)", "note": "Ti(N(CH3)2)Cl2* has no spin in r²SCAN+rVV10, which would make the slab a stronger magnet. Its energy includes rev-vdW-DF2's change with spin less the clean slab's, of -0.04 eV. Ti(N(CH3)2)Cl2* had the program's warning on its electronic state: unconfirmed state. TiCl2* has no spin in r²SCAN+rVV10, which would make the slab a stronger magnet. Its energy includes rev-vdW-DF2's change with spin less the clean slab's, of -0.05 eV. TiCl2* had the program's warning on its electronic state: unconfirmed state. N(CH3)2* has no spin in r²SCAN+rVV10, which would make the slab a stronger magnet. Its energy includes rev-vdW-DF2's change with spin less the clean slab's, of -0.04 eV. N(CH3)2* had the program's warning on its electronic state: unconfirmed state.", "rev-vdW-DF2": -0.04, "r²SCAN+rVV10": -0.03, "optB88-vdW": 0.09, "RPBE": 0.21}, {"member": "γ-TiAl(110)", "note": "TiCl2* has a moment, but r²SCAN+rVV10 would make the whole slab a magnet. So that method ran without spin, and its energy includes rev-vdW-DF2's change with spin, of -0.02 eV. TiCl2* has a moment in RPBE that differs from rev-vdW-DF2's by over 2 μB, so that energy may include the slab's own magnetism.", "rev-vdW-DF2": 0.31, "r²SCAN+rVV10": 0.4, "optB88-vdW": 0.32, "RPBE": 0.21}]}, {"quantity": "the barrier, as the rise from the reactants to the highest of them, the top and the products, in eV", "methods_and_checks": ["Plane-wave PAW DFT. rev-vdW-DF2 made the structures and vibrations, from starts that learned potentials proposed, and r²SCAN+rVV10, optB88-vdW and RPBE are single points on those structures. optB88-vdW is close kin to rev-vdW-DF2, so their agreement shows little, and RPBE has no dispersion, so it binds large fragments too weakly. A star marks what is adsorbed. Each fragment is alone in its cell on a clean face, where a film that grows is crowded and rough. Energies are electronic, with no zero-point energy unless they say so. Against 15 barriers of small molecules on Ru, Rh, Ir and NiAl, derived from measurements (three are those of functionals that match molecular beams, one of them RPBE), the mean absolute error was 0.41 eV (46% of the mean size) in rev-vdW-DF2, 0.50 (55%) in r²SCAN+rVV10, 0.35 (39%) in optB88-vdW and 0.16 (18%) in RPBE. On average rev-vdW-DF2 put the 7 from the gas 0.56 eV (77%) too low, the 5 splittings on the surface 0.29 eV (31%) too low and the 3 recombinations 0.28 eV (22%) too high. In rev-vdW-DF2, 29 differences between them of over 0.2 eV (0.87 on average) were 58% off, and 86% had the right sign. So rev-vdW-DF2 missed our pass mark (0.2 eV and 25%, with differences under 50% off and 85% right in sign). RPBE met it. Trends between faces are barely tested. No measured case had a halogen, a precursor or a large ligand, or was on Mo or a silicide. In all 26 whole reactions that were checked against tabulated enthalpies (of metal halides, carbonyls and RuO₄), all four methods put the way from the gaseous precursor to the film too far uphill, by a mean 1.6 to 1.9 eV a molecule (47% to 57% of the mean size). Their spread doesn't show this error, and how it's shared among the steps is unknown."], "members": [{"member": "Al₃Ti(110)", "note": "The top has a moment in r²SCAN+rVV10 that differs from rev-vdW-DF2's by over 2 μB, so that energy may include the slab's own magnetism.", "rev-vdW-DF2": 0.92, "r²SCAN+rVV10": 0.85, "optB88-vdW": 0.91, "RPBE": 0.85}, {"member": "C49-TiSi₂(021)", "rev-vdW-DF2": 0.14, "r²SCAN+rVV10": 0.23, "optB88-vdW": 0.23, "RPBE": 0.32}, {"member": "C54-TiSi₂(111)", "r²SCAN+rVV10": 0.4, "optB88-vdW": 0.4, "RPBE": 0.46}, {"member": "C54-TiSi₂(131)", "rev-vdW-DF2": 1.15, "r²SCAN+rVV10": 1.26, "optB88-vdW": 1.14, "RPBE": 1.25}, {"member": "TiN(100)", "rev-vdW-DF2": 1.64, "r²SCAN+rVV10": 1.63, "optB88-vdW": 1.6, "RPBE": 1.58}, {"member": "Ti₅Si₃(0001)", "note": "Ti(N(CH3)2)Cl2* has no spin in r²SCAN+rVV10, which would make the slab a stronger magnet. Its energy includes rev-vdW-DF2's change with spin less the clean slab's, of -0.04 eV. Ti(N(CH3)2)Cl2* had the program's warning on its electronic state: unconfirmed state. TiCl2* has no spin in r²SCAN+rVV10, which would make the slab a stronger magnet. Its energy includes rev-vdW-DF2's change with spin less the clean slab's, of -0.05 eV. TiCl2* had the program's warning on its electronic state: unconfirmed state. N(CH3)2* has no spin in r²SCAN+rVV10, which would make the slab a stronger magnet. Its energy includes rev-vdW-DF2's change with spin less the clean slab's, of -0.04 eV. N(CH3)2* had the program's warning on its electronic state: unconfirmed state. The top has no spin in r²SCAN+rVV10, which would make the slab a stronger magnet. Its energy includes rev-vdW-DF2's change with spin less the clean slab's, of -0.05 eV. The top had the program's warning on its electronic state: unconfirmed state.", "rev-vdW-DF2": 0.58, "r²SCAN+rVV10": 0.66, "optB88-vdW": 0.6, "RPBE": 0.56}, {"member": "γ-TiAl(110)", "note": "TiCl2* has a moment, but r²SCAN+rVV10 would make the whole slab a magnet. So that method ran without spin, and its energy includes rev-vdW-DF2's change with spin, of -0.02 eV. TiCl2* has a moment in RPBE that differs from rev-vdW-DF2's by over 2 μB, so that energy may include the slab's own magnetism. The top has a moment, but r²SCAN+rVV10 would make the whole slab a magnet. So that method ran without spin, and its energy includes rev-vdW-DF2's change with spin, of -0.04 eV. The top has a moment in RPBE that differs from rev-vdW-DF2's by over 2 μB, so that energy may include the slab's own magnetism.", "rev-vdW-DF2": 0.93, "r²SCAN+rVV10": 1.08, "optB88-vdW": 0.92, "RPBE": 0.82}]}]}